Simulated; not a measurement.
{"formula": "Mg2Ag3Sn2", "space_group": "Immm", "property": "plasma frequency and Fermi velocity", "method": {"name": "r²SCAN", "program": "The DFT code and BoltzTraP2 26.3.1", "known_error": "In our tests on 28 metals, its plasma frequencies missed the measured ones by 13% in the median and were mostly too high, most of all in the magnets Fe and FeSn, at 1.7 and 2.6 times the measured."}, "notes": ["BoltzTraP2 interpolated the bands from 1571 irreducible k-points. The sums over the Fermi surface are at 300 K, without spin–orbit coupling. The plasma frequency is Drude's, unscreened. All electrons are taken to have one mean free path λ, which isn't calculated. Correlations that make electrons heavier are left out.", "The remaining notes are on the crystal's structure and ground state.", "r²SCAN puts grey tin, the reference for Sn, about 0.1 eV per atom too far below white tin, the metal (against the real difference in Mehl et al., arXiv:2010.07168). So a metal's formation energy can be about 0.1 eV too high for each Sn atom, as our fit to measured intermetallics also finds, with a wide scatter. That changes its energy above the hull only where elemental Sn is a competing phase."], "structure": {"cell": {"a": 4.469, "b": 4.439, "c": 14.996}, "sites": [["Mg", "4i", 0, 0, 0.1166], ["Ag", "2b", 0, 0.5, 0.5], ["Ag", "4j", 0.5, 0, 0.2587], ["Sn", "4i", 0, 0, 0.3793]], "relaxed_in": "r²SCAN", "starting_structure": "a calculated one from the Alexandria database"}, "values": {"plasma_frequency_eV": 6.52, "rms_fermi_velocity_1e5_m_per_s": 10.8, "resistivity_times_mean_free_path_1e-16_ohm_m2": 12.9, "lowest_plasma_frequency_eV": 6.35, "highest_plasma_frequency_eV": 6.67, "resistivity_times_mean_free_path_along_best_axis_1e-16_ohm_m2": 12.6, "resistivity_times_mean_free_path_along_worst_axis_1e-16_ohm_m2": 13.3}, "ground_state": {"method": "r²SCAN", "program": "dft", "energy_above_hull_meV_per_atom": 85, "magnetic_order": "none"}, "notes_on_the_results": {"notes": ["The plasma frequency is 6.67 eV along c, 6.52 along b and 6.35 along a, with a root mean square of 6.52. On their own k-mesh, these sums have 0.30 states per eV and atom at the Fermi level.", "The resistivity times λ is 12.6 × 10⁻¹⁶ Ω m² along c, 12.8 along a and 13.3 along b, with a harmonic mean of 12.9."]}, "run_times": {"this_property": ["r²SCAN single point with band energies (7 atoms, 336 k-points, bands at 98 k-points): 19 s on 4 vCPUs (AMD EPYC).", "r²SCAN single point with band energies, 6 runs (7 atoms, 336 k-points): from 11 s (bands at 249 k-points) to 21 s (bands at 1,571 k-points) on 16 vCPUs (AMD EPYC), summing to 81 s.", "BoltzTraP2, band interpolation and Boltzmann transport, 4 runs (7 atoms, 5 bands): from 10 s (249 irreducible k-points) to 26 s (1,571 irreducible k-points) on 4 vCPUs (AMD EPYC), summing to 60 s.", "Together these used 27 vCPU-minutes."]}}